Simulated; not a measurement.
{"formula": "Cr2MnCo", "space_group": "Pmmm", "property": "relaxed structure and formation energy", "method": {"name": "r²SCAN", "program": "dft", "known_error": "On magnetic metals in our tests, it missed measured formation enthalpies by 0.08 eV per atom and volumes by 2% on average. Its competing phases and elements may have used any of our builds. Put on one zero, their energies agreed within 0.13 meV per atom in nine of ten, but about one magnetic run in fifty ended in another state."}, "notes": ["A learned potential took the relaxation's first steps, and DFT finished it. No distortion of lower symmetry was looked for, except any that an order of spins or orbitals brings, so the crystal may be unstable against one.", "The hull is built from a list of measured and predicted phases of these elements, in the same method. Most of those were relaxed by a learned potential and then loosely by DFT, which in a few left the potential's cell as it was.", "In our tests the cohesive energies of 22 transition metals missed by 0.4 eV per atom on average, and a compound carries its elements' errors in proportion.", "The states at the Fermi level are averaged over about 0.1 eV.", "A label such as Cr1 counts that element's sites, in the structure's order.", "Our list of phases has no other structure of this formula, so none was compared.", "r²SCAN puts the magnetic metals Cr, Fe and Co too low in energy beside many of their compounds, so one that has been made can seem unstable, most of all where that element is among its competing phases. In our tests, the formation energies of CoSb, Co₂P, Zr₂Co, HfCo₂, FeGe, FeSi and Cr₃Si lay about 0.1 to 0.2 eV per atom above measured ones, but those of Pt's alloys with Cr or Fe (CrPt₃, FePt, FePt₃ and Fe₃Pt) lay about as far below.", "r²SCAN can give a metal moments that are too large, or that the real one lacks, and can choose the wrong order.", "r²SCAN's large moments on Cr made several metals' volumes over 5% too large in our tests."], "structure": {"cell": {"a": 2.958, "b": 4.056, "c": 4.12}, "sites": [["Cr", "1a", 0, 0, 0], ["Cr", "1f", 0.5, 0.5, 0], ["Mn", "1d", 0.5, 0, 0.5], ["Co", "1g", 0, 0.5, 0.5]], "relaxed_in": "r²SCAN", "before_relaxation": {"source": "a calculated one from the Alexandria database", "space_group": "Pmmm", "cell": {"a": 2.934, "b": 3.967, "c": 4.032}, "sites": [["Cr", "1a", 0, 0, 0], ["Cr", "1f", 0.5, 0.5, 0], ["Mn", "1d", 0.5, 0, 0.5], ["Co", "1g", 0, 0.5, 0.5]]}}, "values": {"formation_energy_eV_per_atom": -0.012, "energy_above_hull_meV_per_atom": 83, "cohesive_energy_eV_per_atom": 3.74, "band_gap_eV": 0.0, "states_at_fermi_level_per_eV_per_atom": 0.46, "unenhanced_sommerfeld_coefficient_mJ_per_K2_per_mol_of_atoms": 1.08, "density_g_per_cm3": 7.32, "volume_Å3_per_atom": 12.36, "magnetic_order": "ferrimagnetic", "kind_of_order_is_decided_in_this_method": true, "net_moment_μB_per_formula_unit": 4.08, "dimensions_of_bonding": 3, "is_polar": false, "nearest_neighbours_Å": {"Cr–Cr": 2.51, "Mn–Co": 2.51}, "neighbours": {"Cr1": "6 Cr (4 at 2.51 and 2 at 2.96 Å), 4 Mn at 2.54 Å and 4 Co at 2.89 Å", "Cr2": "6 Cr (4 at 2.51 and 2 at 2.96 Å), 4 Co at 2.54 Å and 4 Mn at 2.89 Å", "Mn": "4 Co at 2.51 Å, 8 Cr (4 at 2.54 and 4 at 2.89 Å) and 2 Mn at 2.96 Å", "Co": "4 Mn at 2.51 Å, 8 Cr (4 at 2.54 and 4 at 2.89 Å) and 2 Co at 2.96 Å"}, "lowest_mixture_of_other_formulas": [{"formula": "Cr", "share_of_atoms": 0.5}, {"formula": "MnCo2", "space_group": "Cmmm", "share_of_atoms": 0.25, "formation_energy_eV_per_atom": -0.151, "structure_is_from": "our own calculations"}, {"formula": "Mn2Co", "space_group": "I4/mmm", "share_of_atoms": 0.25, "formation_energy_eV_per_atom": -0.227, "structure_is_from": "our own calculations"}], "energy_above_that_mixture_meV_per_atom": 83}, "notes_on_the_results": {"notes": ["The formation energy is relative to antiferromagnetic bcc Cr, antiferromagnetic δ-Mn (lower in r²SCAN than its usual form) and ferromagnetic fcc Co (lower in r²SCAN than its usual form)."]}, "run_times": {"relaxation_and_ground_state": ["The learned potential PET-OMat, first guess at the structure, which DFT may not use (4 atoms): 7 s on 4 vCPUs (Intel Xeon).", "r²SCAN single point (4 atoms, 200 k-points, spin-polarised): 67 s on 4 vCPUs (AMD EPYC).", "r²SCAN relaxation, 6 runs (spin-polarised): from 9 s (4 atoms, 756 k-points, 4 steps) to 28 s (4 atoms, 4,224 k-points, 4 steps) on 16 vCPUs (AMD EPYC), summing to 1.9 min.", "r²SCAN single point, 26 runs (spin-polarised, light settings): from 9 s (4 atoms, 882 k-points) to 38 s (8 atoms, 440 k-points) on 4 vCPUs (AMD EPYC), summing to 8.5 min.", "r²SCAN single point, 4 runs (8 atoms, spin-polarised, light settings): from 11 s (448 k-points) to 14 s (480 k-points) on 16 vCPUs (AMD EPYC), summing to 49 s.", "r²SCAN single point with band energies (4 atoms, 4,224 k-points, bands at 668 k-points, spin-polarised): 18 s on 16 vCPUs (AMD EPYC).", "Together these used 86 vCPU-minutes."]}}